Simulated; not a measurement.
{"formula": "Sr3Ga2P4", "space_group": "C2/c", "property": "Seebeck coefficient against doping and temperature", "of": {"carriers": "electrons"}, "method": {"name": "Boltzmann equation at a constant relaxation time, on r²SCAN's bands with spin–orbit coupling", "program": "The DFT code and BoltzTraP2 26.3.1"}, "notes": ["BoltzTraP2 interpolated the bands from 374 k-points that symmetry leaves distinct, and misses further points near the edges by about 2 meV.", "Each mass is that of one parabolic band with as many electrons and the same conductivity or Seebeck coefficient.", "The values without an axis are for grains of all orientations side by side. In so low a symmetry the axes are the conductivity's principal ones, which are found anew at each doping and temperature.", "While one sign of carrier conducts, the coefficient depends on how the relaxation time changes with energy, and not on its length. The second set of values has scattering in proportion to the density of states, which in doped crystals missed measurements by more, nearly always falling short, and sometimes had the wrong sign.", "Doping only moves the Fermi level in the static crystal's bands, which is crude at 10²¹ per cm³. Phonon drag and polarons are left out, and whether the crystal can be so doped or so heated isn't calculated.", "The remaining notes are on the crystal's structure and ground state.", "The gap in r²SCAN is typically 20 to 30% too narrow, by our tests."], "caution": "Some of these results are doubtful; see the notes after them.", "structure": {"cell": {"a": 13.201, "b": 10.219, "c": 6.661, "beta": 90.41}, "sites": [["Sr", "4e", 0, 0.1003, 0.25], ["Sr", "8f", 0.1235, 0.3712, 0.5393], ["Ga", "8f", 0.2037, 0.1205, 0.9174], ["P", "8f", 0.1194, 0.3231, 0.0224], ["P", "8f", 0.1581, 0.0817, 0.5757]], "relaxed_in": "r²SCAN", "starting_structure": "a calculated one from the Materials Project"}, "values": {"net_doping_per_cm3": [1e+18, 1e+19, 1e+20, 1e+21], "seebeck_coefficient_microvolt_per_K": {"300 K": [-495, -304, -161, -76], "600 K": [-659, -462, -276, -122], "900 K": [-728, -531, -336, -157]}, "seebeck_coefficient_with_scattering_by_density_of_states_microvolt_per_K": {"300 K": [-392, -200, -41, -4], "600 K": [-527, -330, -145, -35], "900 K": [-609, -415, -223, -80]}, "seebeck_coefficient_by_axis_microvolt_per_K": {"best conducting": {"300 K": [-483, -292, -143, -64], "600 K": [-639, -442, -257, -114], "900 K": [-715, -518, -324, -151]}, "second": {"300 K": [-510, -320, -177, -83], "600 K": [-673, -476, -289, -128], "900 K": [-737, -540, -344, -159]}, "third": {"300 K": [-503, -314, -178, -83], "600 K": [-676, -479, -292, -126], "900 K": [-737, -541, -345, -163]}}, "conductivity_over_relaxation_time_1e18_per_ohm_m_s": {"300 K": [0.052, 0.51, 4.2, 24], "600 K": [0.031, 0.3, 2.8, 20], "900 K": [0.022, 0.22, 2.1, 17]}, "conductivity_over_relaxation_time_by_axis_1e18_per_ohm_m_s": {"best conducting": {"300 K": [0.08, 0.77, 6.0, 27], "600 K": [0.041, 0.4, 3.6, 23], "900 K": [0.027, 0.27, 2.6, 20]}, "second": {"300 K": [0.042, 0.41, 3.7, 26], "600 K": [0.028, 0.28, 2.7, 21], "900 K": [0.022, 0.22, 2.1, 18]}, "third": {"300 K": [0.034, 0.33, 2.8, 20], "600 K": [0.023, 0.23, 2.2, 17], "900 K": [0.018, 0.18, 1.7, 14]}}, "undoped_seebeck_coefficient_microvolt_per_K": {"900 K": 238}, "undoped_seebeck_coefficient_with_scattering_by_density_of_states_microvolt_per_K": {"900 K": 654}, "undoped_seebeck_coefficient_by_axis_microvolt_per_K": {"best conducting": {"900 K": 512}, "second": {"900 K": -85}, "third": {"900 K": 21}}, "undoped_conductivity_over_relaxation_time_1e18_per_ohm_m_s": {"900 K": 0.001}, "undoped_conductivity_over_relaxation_time_by_axis_1e18_per_ohm_m_s": {"best conducting": {"900 K": 0.0015}, "second": {"900 K": 0.00083}, "third": {"900 K": 0.00068}}, "undoped_carriers_of_each_sign_per_cm3": {"900 K": 1.6e+16}, "fermi_level_above_the_conduction_band_bottom_eV": {"300 K": [-0.08, -0.01, 0.06, 0.17], "600 K": [-0.25, -0.13, 0.0, 0.15], "900 K": [-0.45, -0.27, -0.09, 0.11]}, "conductivity_mass_in_electron_masses": {"300 K": [0.54, 0.56, 0.68, 1.2], "600 K": [0.92, 0.93, 0.99, 1.4], "900 K": [1.3, 1.3, 1.3, 1.6]}, "seebeck_mass_in_electron_masses": {"300 K": [1.0, 1.1, 1.5, 2.6], "600 K": [1.8, 1.8, 2.0, 2.3], "900 K": [2.1, 2.1, 2.1, 2.2]}, "highest_power_factor_over_relaxation_time_1e10_W_per_m_K2_s": {"300 K": 16, "600 K": 33, "900 K": 43}, "doping_at_that_power_factor_per_cm3": {"300 K": 6e+20, "600 K": 6e+20, "900 K": 8e+20}, "seebeck_coefficient_at_that_power_factor_microvolt_per_K": {"300 K": -97, "600 K": -156, "900 K": -174}, "with_a_coefficient_of_at_least_100_microvolt_per_K": {"highest_power_factor_over_relaxation_time_1e10_W_per_m_K2_s": {"300 K": 16}, "doping_at_that_power_factor_per_cm3": {"300 K": 6e+20}, "seebeck_coefficient_at_that_power_factor_microvolt_per_K": {"300 K": -100}}, "gap_of_these_bands_eV": 1.42}, "ground_state": {"method": "r²SCAN", "program": "dft", "energy_above_hull_meV_per_atom": 0, "magnetic_order": "none"}, "notes_on_the_results": {"notes": ["The bands have a gap of 1.42 eV, against a gap of 1.43 eV without spin–orbit coupling.", "Within 0.3 eV of their bottom, the conduction bands have minima at a point near k = (0.38, 0, 0.02) (2 valleys), at a point near k = (0.5, 0, 0.4) (2 valleys, 0.07 eV higher), at a point near k = (0.42, 0, −0.42) (2 valleys, 0.22 eV higher) and at a point near k = (0.29, 0, −0.08) (2 valleys, 0.29 eV higher). Here k is in the reciprocal axes of the conventional cell. Valleys with a barrier of under 15 meV between them count as one.", "The undoped values hang on the gap, and the coefficient above all on the assumption that electrons and holes have the same relaxation time. At 900 K they hold only for a perfect crystal, since a real one's defects can outnumber so few carriers. At 300 and 600 K the gap is too wide for the sums to give them.", "The highest power factor is sought among the dopings of 10¹⁷ to 10²¹ per cm³ that give the coefficient the carriers' own sign, and leave the Fermi level within 0.5 eV of the gap. At 300 K its coefficient is under 100 μV/K in size, so the carriers' own conduction of heat would leave a poor thermoelectric.", "The remaining notes are on the crystal's structure and ground state.", "Learned potentials relaxed some other structures of this formula and put them higher, and DFT didn't calculate them, so one may still be lower."], "on_the_method": {"known_error": "In our only tests with gaps over 1 eV in r²SCAN, on three oxides and TiCoSb, whose gaps reach 2.2 eV, it fell short of all 14 measured coefficients, typically by a third."}}, "run_times": {"this_property": ["r²SCAN+SOC single point with band energies, 3 runs (18 atoms, 24 k-points): from 37 s (bands at 30 k-points) to 2.5 min (bands at 206 k-points) on 16 vCPUs (AMD EPYC), summing to 5.0 min.", "BoltzTraP2, band interpolation and Boltzmann transport (18 atoms, 13 bands, 374 irreducible k-points): 4 s on 4 vCPUs (AMD EPYC).", "BoltzTraP2, band interpolation and search for valleys (18 atoms, 13 bands, 374 irreducible k-points): 3 s on 4 vCPUs (AMD EPYC).", "Together these used 81 vCPU-minutes."]}}